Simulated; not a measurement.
{"formula": "FeCo3", "space_group": "Fm-3m", "property": "dilute substitutional solute", "of": {"solute": "As"}, "method": {"name": "r²SCAN supercell, relaxed in a fixed cell and corrected for its strain", "program": "dft", "known_error": "In pure non-magnetic metals, plain r²SCAN missed 22 measured heats of solution by 0.13 eV on average and up to 0.5, 32 changes of volume by 0.6 Å³ and up to 3.8, with transition metals' the worst, and 18 bindings with a vacancy by 0.07 eV and up to 0.2, and all three heats at saturation were 0.3 to 0.7 eV too high; no compound was checked; no magnet was checked in this functional."}, "notes": ["One atom of As took the place of one of Co or Fe in a ferromagnetic supercell of 64 atoms that repeats every 9.8 Å, and the atoms were relaxed in the fixed cell. Each of three unlike sites was calculated.", "No site between the atoms was calculated. Each relaxation kept its starting symmetry, so a lower form with less would have been missed. Zero-point motion and the entropy of vibrations are left out.", "An element's sites are numbered in the order in which the structure lists them.", "The remaining notes are on the crystal's structure and ground state.", "r²SCAN puts the magnetic metals Cr, Fe and Co too low in energy beside many of their compounds, so one that has been made can seem unstable, most of all where that element is among its competing phases.", "r²SCAN can give a metal moments that are too large, or that the real one lacks, and can choose the wrong order."], "structure": {"cell": {"a": 5.634}, "sites": [["Fe", "4a", 0, 0, 0], ["Co", "4b", 0.5, 0.5, 0.5], ["Co", "8c", 0.25, 0.25, 0.25]], "relaxed_in": "r²SCAN", "starting_structure": "an ordered model of a disordered alloy, made by putting other elements into a structure from the Materials Project or the Crystallography Open Database and relaxing it with the learned potential PET-OMat"}, "values": {"replaces": "Co", "site": ["Co", "4b", 0.5, 0.5, 0.5], "heat_of_solution_from_its_element_eV": -0.05, "chemical_potential_of_the_replaced_atom_for_that_heat_from_its_element_eV": 0.0, "heat_of_solution_at_saturation_eV": 0.37, "change_of_volume_Å3_per_solute_atom": 2.8}, "ground_state": {"method": "r²SCAN", "program": "dft", "energy_above_hull_meV_per_atom": 29, "magnetic_order": "ferromagnetic"}, "notes_on_the_results": {"notes": ["Its heat of solution on Co1 is −0.05 eV, counted from black As (space group Cmce, not its usual form), so dissolving it gives off heat. That is for the growth of the host that favours the solute most, with a chemical potential, counted from the element at 0 K, of 0.00 eV for Co, in equilibrium with solid Fe₃Co₄ from Alexandria. It would be 0.27 eV on Fe and 0.66 eV on Co2, in the growth that favours each. At saturation the heat on Co1 is 0.37 eV, with chemical potentials, counted from the elements at 0 K, of −0.42 eV for As and 0.00 eV for Co, in equilibrium with solid Fe₃Co₄ from Alexandria and solid CoAs₂ from the Materials Project. That heat depends on how stable solid Fe₃Co₄ really is, for which only a predicted structure was used. The higher that is, the less dissolves. The host lies 29 meV per atom above its competing phases, which set the chemical potentials. Its own atoms' are on average that much higher, and one element's may be several times that, which would shift the heats.", "Relaxing moves the nearest atoms: 8 Co by 0.02 Å outwards on average; 6 Fe by 0.03 Å outwards on average. By the cell's stress and the host's bulk modulus, each atom of As would swell the crystal by 2.8 Å³, or 25% of a mean atom's volume. The As has next to no moment. It changes the crystal's net moment by −2.47 μB."]}, "run_times": {"this_property": ["Choice of a supercell: 4 s on 16 vCPUs (Intel Xeon).", "r²SCAN single point, 3 runs (4 atoms, 3,456 k-points, spin-polarised): 10 s each on 4 vCPUs (AMD EPYC), summing to 30 s.", "r²SCAN single point, 3 runs (64 atoms, 6×6×6 k-mesh, spin-polarised): 2.3 to 4.0 min each on 16 vCPUs (AMD EPYC), summing to 8.7 min.", "r²SCAN relaxation in a fixed cell, 6 runs (64 atoms, 3×3×3 k-mesh, spin-polarised): from 36 s (3 steps) to 83 s (4 steps) on 16 vCPUs (AMD EPYC), summing to 6.2 min.", "Together these used 4.0 vCPU-hours.", "Its runs, timed or not, include those on the perfect crystal, but not any shared ones behind its elements' energies and its competing phases."]}}